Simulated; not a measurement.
{"formula": "Ni7SnP2", "space_group": "I4/mmm", "property": "plasma frequency and Fermi velocity", "method": {"name": "r²SCAN", "program": "The DFT code and BoltzTraP2 26.3.1", "known_error": "In our tests on 28 metals, its plasma frequencies missed the measured ones by 13% in the median and were mostly too high, most of all in the magnets Fe and FeSn, at 1.7 and 2.6 times the measured."}, "notes": ["The sums over the Fermi surface are at 300 K, without spin–orbit coupling. The plasma frequency is Drude's, unscreened. All electrons are taken to have one mean free path λ, which isn't calculated. Correlations that make electrons heavier are left out.", "These are the figures of the magnetic order that is given, and can change much with that order."], "caution": "Some of these results are doubtful; see the notes after them.", "structure": {"cell": {"a": 3.676, "c": 17.788}, "sites": [["Ni", "2a", 0, 0, 0], ["Ni", "4d", 0, 0.5, 0.25], ["Ni", "8g", 0, 0.5, 0.1062], ["Sn", "2b", 0, 0, 0.5], ["P", "4e", 0, 0, 0.175]], "relaxed_in": "r²SCAN", "starting_structure": "a calculated one from the Alexandria database"}, "values": {"plasma_frequency_eV": 4.05, "rms_fermi_velocity_1e5_m_per_s": 3.5, "resistivity_times_mean_free_path_1e-16_ohm_m2": 12.2, "lowest_plasma_frequency_eV": 3.08, "highest_plasma_frequency_eV": 4.45, "resistivity_times_mean_free_path_along_best_axis_1e-16_ohm_m2": 9.65, "resistivity_times_mean_free_path_along_worst_axis_1e-16_ohm_m2": 25.9, "spin_polarisation_of_current_percent": 17}, "ground_state": {"method": "r²SCAN", "program": "dft", "energy_above_hull_meV_per_atom": 6, "magnetic_order": "ferromagnetic", "kind_of_order_is_decided_in_this_method": false}, "notes_on_the_results": {"notes": ["The plasma frequency is 4.45 eV in the ab plane and 3.08 along c, with a root mean square of 4.05.", "The resistivity times λ is 9.65 × 10⁻¹⁶ Ω m² in the ab plane and 25.9 along c, with a harmonic mean of 12.2.", "The mean plasma frequency is 3.10 eV for the majority spin and 2.60 eV for the minority spin, which add in squares. In these sums the two spins have 0.29 and 0.32 states per eV and atom, with root-mean-square velocities of 3.87 and 3.11 × 10⁵ m/s. With one relaxation time, the current's spin polarisation is 17%, in favour of the majority spin.", "A check of the slopes at some points suggests that the interpolation makes the plasma frequency about 4% too low.", "The remaining notes are on the crystal's structure and ground state.", "DFT often gives a metal weak moments that the real one lacks, so this one's may not be real."]}, "run_times": {"this_property": ["r²SCAN single point with band energies, 35 runs (10 atoms, 800 k-points, spin-polarised): from 18 s (bands at 501 k-points) to 44 s (bands at 320 k-points) on 16 vCPUs (AMD EPYC), summing to 17 min.", "BoltzTraP2, band interpolation and Boltzmann transport, 5 runs (10 atoms, 18 bands): from 10 s (456 irreducible k-points) to 99 s (3,159 irreducible k-points) on 4 vCPUs (AMD EPYC), summing to 2.5 min.", "BoltzTraP2, band interpolation and Boltzmann transport (10 atoms, 18 bands, 8,514 irreducible k-points): 7.0 min on 32 vCPUs (AMD EPYC).", "Together these used 8.5 vCPU-hours."]}}